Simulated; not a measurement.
{"formula": "Na2S", "space_group": "Fm-3m", "property": "relaxed structure and ground state", "method": {"name": "optB88-vdW", "program": "VASP 6.6.1", "in_general": "The crystal is relaxed with density functional theory in VASP, a plane-wave PAW code, using optB88-vdW, a nonlocal van der Waals functional, with spin. DFT starts from a learned potential's guess (PET-MAD or PET-OMat) where that lies near the starting structure, and from the starting structure too where the guess goes far. A few collinear magnetic orders are tried wherever a moment survives, and the relaxation keeps the starting symmetry unless such an order lowers it. All this is at 0 K, for perfectly ordered crystals, without zero-point energy, spin–orbit coupling or a Hubbard U. VASP gives the energies, forces and stresses, and our own optimiser moves the atoms and the cell, with the stress corrected for the finite cutoff."}, "structure": {"cell": {"a": 6.515}, "sites": [["Na", "8c", 0.25, 0.25, 0.25], ["S", "4a", 0, 0, 0]], "relaxed_in": "optB88-vdW", "starting_structure": "a measured one from the Crystallography Open Database", "before_relaxation": {"space_group": "Fm-3m", "cell": {"a": 6.547}, "sites": [["Na", "8c", 0.25, 0.25, 0.25], ["S", "4a", 0, 0, 0]]}}, "values": {"volume_Å3_per_atom": 23.04, "density_g_per_cm3": 1.87, "formation_energy_eV_per_atom": -1.215, "band_gap_eV": 2.51, "least_direct_gap_eV": 2.51, "magnetic_order": "none"}, "measured": ["Measured at an unlisted temperature: a = 6.547 Å (Bonneau et al., Inorganic Chemistry 31, 2127, 1992; COD 4344366). The relaxed volume is 1.5% smaller."], "notes_on_the_results": {"notes": ["Relaxed Na₂S: space group Fm-3m, 3 atoms in the primitive cell, 23.04 Å³ per atom, 1.87 g/cm³", "Neighbours: Na has 4 S at 2.82 Å [NaS₄ tetrahedron]. S has 8 Na at 2.82 Å [SNa₈ cube]. The shortest Na–Na distance is 3.26 Å.", "Formation energy: −1.215 eV per atom, from bcc Na (space group Im-3m) and orthorhombic S₈ (space group Fddd).", "Magnetism: no moments survive from a start with parallel spins.", "Band gap (optB88-vdW): 2.51 eV, direct, at Γ."]}, "run_times": {"this_calculation": ["VASP, optB88-vdW single point, 2 runs (3 atoms): 8 s (4×4×4 k-mesh, spin-polarised, light settings) and 11 s (7×7×7 k-mesh) on 16 vCPUs.", "The learned potential PET-OMat, finite-difference Hessian to precondition DFT's relaxation (3 atoms): 13 s on 4 vCPUs (AMD EPYC).", "VASP, optB88-vdW relaxation (3 atoms, 4×4×4 k-mesh, 3 steps): 23 s on 16 vCPUs (AMD EPYC).", "VASP, optB88-vdW single point with band energies (3 atoms, 5×5×5 k-mesh, bands at 56 k-points): 19 s on 16 vCPUs (AMD EPYC).", "Together these used 17 vCPU-minutes."]}}